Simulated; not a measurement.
{"formula": "AgCuAl2S4", "space_group": "I-42m", "property": "piezoelectric response", "method": {"name": "r²SCAN, from the Berry phases and stresses of strained cells, the Born charges and the vibrations at Γ, at 0 K", "program": "dft", "known_error": "In our tests of r²SCAN on three crystals like wurtzite, d₃₃ was 2 to 20% from the measured one, and a soft crystal's coefficients, or those whose electrons' and atoms' parts largely cancel, can be much further off."}, "notes": ["The coefficients are the independent ones of one domain, in Voigt's notation, with x along a and y in the plane of a and b. e is for a held strain, and d for a free crystal.", "The remaining notes are on the crystal's structure and ground state.", "r²SCAN puts Cu's and Ag's filled d levels too high, so such a compound's gap is typically 0.6 to 1.1 eV too narrow, and can close."], "caution": "Some of these results are doubtful; see the notes after them.", "structure": {"cell": {"a": 5.307, "c": 11.192}, "sites": [["Ag", "2a", 0, 0, 0], ["Cu", "2b", 0, 0, 0.5], ["Al", "4d", 0, 0.5, 0.25], ["S", "8i", 0.2329, 0.2329, 0.3651]], "relaxed_in": "r²SCAN", "starting_structure": "a calculated one from the Alexandria database"}, "values": {"largest_longitudinal_e_C_per_m2": 0.13, "largest_longitudinal_d_pC_per_N": 1.7, "largest_shear_d_pC_per_N": 3.5, "size_of_hydrostatic_d_pC_per_N": 0.0, "largest_longitudinal_g_mV_m_per_N": 25.1, "largest_thickness_coupling_k2_percent": 0.2, "largest_shear_thickness_coupling_k2_percent": 0.6, "largest_clamped_film_e31f_C_per_m2": 0.16, "largest_harvesting_figure_GPa": 0.4, "e_C_per_m2": {"e14": -0.1, "e36": -0.16}, "d_pC_per_N": {"d14": -2.7, "d36": -3.5}, "elastic_constants_GPa": {"C11": 106, "C12": 73.6, "C13": 66.9, "C33": 102, "C44": 34.7, "C66": 44.9}}, "ground_state": {"method": "r²SCAN", "program": "dft", "energy_above_hull_meV_per_atom": 39, "magnetic_order": "none"}, "notes_on_the_results": {"notes": ["The longitudinal e is largest in size along (x, y, z) = (0.58, 0.58, 0.58), at −0.13 C/m². Of that, +0.65 comes from the electrons with the atoms held, and −0.78 from the atoms' shifts.", "A plate's most nearly longitudinal thickness vibration has a coupling k² of up to 0.2%, with the plate's normal along (x, y, z) = (0.56, 0.56, 0.61). Along it, the static permittivity with the cell held is 7.8, and the stiffness against stretching is 131 GPa. A shear thickness vibration's k² is up to 0.6%, with the normal along (x, y, z) = (0.68, 0.00, 0.73). Its motion is along (x, y, z) = (0.00, 1.00, 0.00), with an e of 0.13 C/m² in size and a stiffness at zero field of 39.4 GPa. The static permittivity along that normal is 7.7.", "In a film that its substrate holds in the plane, the transverse coefficient e₃₁,f, which is the charge on its faces for a stretch in the plane, is up to 0.16 C/m² in size, with the film's normal along c. With that normal, e₃₁,f is −0.16 C/m² for a stretch along (x, y, z) = (0.71, 0.71, 0.00), against +0.16 for one across that. Of the −0.16, +0.51 comes from the electrons with the atoms held, and −0.67 from the atoms' shifts, to which the vibration at 453 cm⁻¹ (69% Al and 31% S, by kinetic energy) gives −0.46. The harvesting figure e₃₁,f²/ε is up to 0.4 GPa, with the normal along c, where the film's relative permittivity is 7.4.", "In size, the largest longitudinal d is 1.7 pC/N, along (x, y, z) = (0.58, 0.58, 0.58). The largest voltage coefficient g of a plate with electrodes on its faces, which is d over the free crystal's permittivity, both along its normal, is 25.1 mV m/N, along (x, y, z) = (0.57, 0.57, 0.58). The largest shear coefficient of any cut is 3.5 pC/N in size, with the field along c, and the shear in the plane normal to the field. The crystal isn't polar, so an equal pressure on all sides gives no polarisation.", "The electrons' and the atoms' parts largely cancel, so e and the figures that follow from it are rough."]}, "run_times": {"this_property": ["r²SCAN DFPT Γ-point phonons, permittivity and Born charges with their ground state (8 atoms, 5×5×5 k-mesh, further k-points of its own for the field's response): 32 s on 16 vCPUs (AMD EPYC).", "r²SCAN single point with Berry-phase polarisation, 5 runs (8 atoms, 7×7×7 k-mesh): 23 to 41 s each on 4 vCPUs (AMD EPYC), summing to 2.7 min.", "Together these used 19 vCPU-minutes."]}}